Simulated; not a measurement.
{"formula": "ZnAlPS", "space_group": "R3m", "property": "surface energy and band edges", "of": {"face": "(0 1 -1 5)", "terminations": ["Zn, with S at 0.26 Å beneath it as cut", "P, with Al at 0.33 Å beneath it as cut"]}, "method": {"name": "r²SCAN on a slab", "program": "dft"}, "notes": ["The cut breaks 3.1 Al–P (2.35 Å), 3.1 Al–S (2.31 Å) and 3.1 Zn–S (2.38 Å) bonds per nm², for the two new faces together.", "The slab's two sides differ, so its energy and stress are their means, and any pair of numbers is in the order of the terminations.", "The slab is bare and stoichiometric. A learned potential (PET-OMat) chose its cut.", "The remaining notes are on the crystal's structure and ground state.", "The gap in r²SCAN is typically 20 to 30% too narrow, by our tests."], "caution": "Some of these results are doubtful; see the notes after them.", "structure": {"cell": {"a": 3.847, "c": 18.768}, "sites": [["Zn", "3a", 0, 0, 0], ["Al", "3a", 0, 0, 0.4977], ["P", "3a", 0, 0, 0.1243], ["S", "3a", 0, 0, 0.6207]], "relaxed_in": "r²SCAN", "starting_structure": "a calculated one, made by putting other elements into a structure from the Materials Project or the Crystallography Open Database and relaxing it with the learned potential PET-OMat", "slab": {"atoms": 36, "thickness_A": 22.4, "surface_cell": {"a": 3.85, "b": 8.58, "gamma": 77.0}}}, "values": {"mean_surface_energy_J_per_m2": null, "ionisation_energy_eV": null, "electron_affinity_eV": null}, "ground_state": {"method": "r²SCAN", "program": "dft", "energy_above_hull_meV_per_atom": 0, "magnetic_order": "none"}, "notes_on_the_results": {"notes": ["As cut, the slab has an electric field inside, from a polar cut or from charge that passes between its sides, and it wasn't relaxed. Another termination of this face needn't have one. Such a field tilts a slab's levels, and makes its energy depend on its thickness. So its figures are unreliable, and none is given as a value."], "on_the_method": {"known_error": "None applies, since it gives no value."}}, "run_times": {"this_property": ["The learned potential PET-OMat, first guess at the structure, which DFT may not use (4 atoms): 9 s on 4 vCPUs (Intel Xeon).", "The learned potential PET-OMat, screening and relaxations of candidate slabs, 4 runs (at most 128 atoms): from 21 s (1 face) to 2.2 min (12 faces) on 16 vCPUs (AMD EPYC), summing to 3.9 min.", "r²SCAN relaxation in a fixed cell, 5 runs (cell with vacuum): from 14 s (20 atoms, 15 k-points, 6 steps) to 53 s (28 atoms, 60 k-points, 3 steps) on 16 vCPUs (AMD EPYC), summing to 2.4 min.", "r²SCAN single point, 9 runs: from 6 s (4 atoms, 208 k-points) to 59 s (4 atoms, 2,835 k-points) on 4 vCPUs (AMD EPYC), summing to 3.6 min.", "r²SCAN single point, 11 runs (cell with vacuum): from 10 s (20 atoms, 24 k-points) to 2.0 min (36 atoms, 105 k-points) on 16 vCPUs (AMD EPYC), summing to 9.3 min.", "r²SCAN single point with band energies, 2 runs (cell with vacuum): 59 s (40 atoms, 16 k-points, bands at 20 k-points) and 1.9 min (28 atoms, 135 k-points, bands at 35 k-points) on 16 vCPUs (AMD EPYC).", "r²SCAN single point with band energies (4 atoms, 108 k-points, bands at 1 k-point): 6 s on 4 vCPUs (AMD EPYC).", "HSE06 single point (4 atoms, 108 k-points): 6 s on 16 vCPUs (AMD EPYC).", "HSE06 single point, 2 runs (cell with vacuum): 2.2 min (28 atoms, 4 k-points) and 12 min (20 atoms, 24 k-points) on 16 vCPUs (AMD EPYC).", "Together these used 9.0 vCPU-hours.", "These runs were for 5 cuts of its faces together."]}}